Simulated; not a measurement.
{"formula": "Sm2S3", "space_group": "Pnma", "property": "orbital make-up of the electronic states", "method": {"name": "r²SCAN, with Löwdin's projections of the states", "program": "our DFT code", "known_error": "In our tests on 61 crystals, our DFT code and VASP agreed within 0.05 eV on a centre and 1 point on a share nine times in ten, but another choice of orbitals often changes a share by 10 to 60% of itself, and typically moves a centre by 0.1 eV, or by 0.3 for an early metal's d and 0.7 for a metal's p."}, "notes": ["Our DFT code projects the states on free atoms' orbitals, made orthogonal by Löwdin's method, and our own script averages over energy, so counts and shares are approximate.", "A shell's centre is the mean energy of the middle 80% of its filled states, over all its element's atoms, and its marks are the means around their 10% and 90% points. Its count includes its share of the bonds, so a formally empty shell has one too.", "Energies are from the valence-band top, and states are counted down to −17 eV. A shell may have gaps between its marks, so its centre is a mean and needn't be a level. Weight in a distant band can pull a mark far out, and the centre too.", "The shares of the highest filled and the lowest empty state are means over any states that are degenerate with them. Those within 0.3 eV can differ, since a flatter band nearby can outweigh that state.", "The rest of the states lies in shells that aren't named, such as most elements' outer s, or in no orbital, as between the atoms. Most metals' empty p shells aren't projected on, so their neighbours' counts and shares take in part of that weight.", "The d shell of Sm is wide enough to take in part of the neighbours' states, so its weight in the filled states can be too high.", "The remaining notes are on the crystal's structure and ground state.", "Sm is calculated as trivalent, with its 4f electrons held in the core, so their moment and levels are left out. Its PAW file is pslibrary's, regenerated with an added f projector that was set by agreement with VASP.", "Sm's empty 4f level may really lie below the conduction band, and narrow the gap."], "caution": "The crystal's structure or ground state is in some doubt; see the notes after the results.", "values": {"filled_shells": {"Sm 5d": {"electrons_per_atom": 1.8, "centre_eV": null, "lower_mark_eV": null, "upper_mark_eV": -1.1}, "S 3p": {"electrons_per_atom": 4.7, "centre_eV": -2.1, "lower_mark_eV": -3.6, "upper_mark_eV": -0.6}}, "shares_within_0.3_eV_of_the_valence_band_top_percent": {"S 3p": 91, "Sm 5d": 6, "the rest": 2}, "shares_within_0.3_eV_of_the_conduction_band_bottom_percent": {"Sm 5d": 82, "S 3p": 9, "the rest": 9}, "shares_of_the_highest_filled_state_percent": {"S 3p": 95, "Sm 5d": 2, "the rest": 2}, "shares_of_the_lowest_empty_state_percent": {"Sm 5d": 84, "S 3p": 6, "the rest": 9}}, "structure": {"cell": {"a": 7.426, "b": 3.986, "c": 15.479}, "sites": [["Sm", "4c", 0.143, 0.25, 0.2043], ["Sm", "4c", 0.2652, 0.25, 0.9565], ["S", "4c", 0.0099, 0.25, 0.3916], ["S", "4c", 0.1482, 0.25, 0.7813], ["S", "4c", 0.3749, 0.25, 0.5675]], "relaxed_in": "r²SCAN", "starting_structure": "a calculated one from the Materials Project"}, "ground_state": {"method": "r²SCAN", "program": "our DFT code", "energy_above_hull_meV_per_atom": 0, "magnetic_order_without_4f_moments": "none"}, "notes_on_the_results": {"notes": ["Part of Sm 5d lies far down, among the s bands, which pull its lower mark down to −11.2 eV, and can pull its centre too, which comes out at −3.32 eV, so neither is given as a value.", "The remaining notes are on the crystal's structure and ground state.", "Learned potentials relaxed some other structures of this formula and put them higher, and DFT didn't calculate them, so one may still be lower.", "At its size, the gap in r²SCAN is typically 20 to 40% too narrow, by our tests, and can be under half the real one."]}, "run_times": {"this_property": ["Our DFT code, r²SCAN single point with density of states (20 atoms, 84 k-points, 448-point k-mesh for the density of states): 47 s on 16 vCPUs (AMD EPYC)."]}}